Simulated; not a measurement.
{"film": "amorphous InGaZnO₄ of low density (5.24 g/cm³)", "defect": "one H in an oxygen vacancy", "method": "Plane-wave PAW DFT in VASP 6.6.1, with the potentials In_d, Ga_d_GW, Zn, O and H, at 450 eV, in a periodic amorphous cell of about 72 metal atoms, made self-consistent at the one k-point (¼, ¼, ¼). Each run begins with a rough one in PBEsol, which in a charged cell gives a BRMIX warning, as it starts from neutral atoms. Every run is a single point at a structure that r²SCAN relaxed in our DFT code, in a cell that a learned potential had quenched. A defect's structure is a minimum from a search about one site. It needn't be the lowest there, nor its charge the stable one. The cell has one defect for about 100 O, and a uniform background cancels any charge. Its O are matched to the perfect film's by the least movement, which also names any vacant site, and a distance from the defect is from the nearest of that site and its H. r²SCAN and LAK are meta-GGAs, and HSE06 is a screened hybrid. A quadrupole coupling, as NMR sees it, is C_Q = eQV_zz/h, where V_zz is the largest principal value in size of the electric field gradient at the nucleus, with the atoms at rest and no spin. η is that tensor's asymmetry, from 0 to 1, and near 1 the sign of C_Q means little. Q is 2.85783 for ²H, −25.58 for ¹⁷O, 772 for ¹¹⁵In, 107 for ⁷¹Ga and 122 for ⁶⁷Zn, in mb (Pyykkö, Mol. Phys. 116, 1328, 2018), the last good to 8%. The cores are frozen, so their polarisation is left out. The atoms described are any H, any hydroxyl's O, the nearest metal to any H on metal and, where electrons are trapped, the nearby metal or pair of metals whose spheres gain most s electrons in r²SCAN. Beside an H, those must also match the metals that hold the electrons in our DFT code. If that leaves no O or no metal, the most changed one is added, which is that within 4 Å whose 1s level the defect moves most, up or down. In, Ga and Zn count as bonded to O within 2.65, 2.35 and 2.5 Å, and to H within 2.45, 2.2 and 2.25, and H to O within 1.3.", "film's_making": "The film is modelled by 8 cubic, periodic and stoichiometric cells of 168 atoms, with no surface and no hydrogen of their own. A learned potential cooled each from a melt, at 10 K/ps from 1,900 to 700 K, in a swollen box that it then released, which left it less dense, with wider voids. r²SCAN relaxed the cells to zero pressure, though a cube keeps a shear stress of about 1 GPa, and aged them: it put a vacancy (neutral, and +2) or a proton at each O, or a hydride beside each metal atom, relaxed, undid that and relaxed again, and kept any form that was over 0.04 eV lower with no O–O or metal–metal bond. A wider search can still find lower ones. A sputtered or ALD film isn't made so, and its structure may differ.", "known_errors": "Against PySCF's r²SCAN with all electrons in 11 small molecules, the gradients at In, Ga and Zn were on average 10 to 12% too small with the usual potentials, and 2 to 4% with semicore ones, which free the next s and p shells. With either they were about 4% too small at O, and 3% too large at H. In four cells of amorphous InGaZnO₄, semicore potentials raised In's by 10%, Ga's by 9% and Zn's by 4%. No value here is corrected for that. In five defects' cells with the usual potentials, a cutoff of 600 eV or four k-points moved an element's in r²SCAN by under 1% on average. No larger cell was tried, and no second code has repeated a film.", "lab_check": "Against seven measured couplings of Zn, Ga and O in crystalline oxides and hydroxides, r²SCAN's median miss was 20%, which misses our bar of 15%, LAK's 20% and HSE06's 18%. r²SCAN's were 20 to 26% too small at three Ga, 43% at the one Zn, and up to 17% too large at three O. With semicore potentials, which we tried afterwards, its median miss was 18%. We found none at In or H, or in a film.", "series": "Quadrupole couplings: single H atoms in oxygen vacancies in amorphous InGaZnO₄ of low density (5.24 g/cm³)", "cell": {"name": "cell 4, site 95", "atoms_with_no_defect": "In24 Ga24 Zn24 O96", "side_Å": 13.5, "film's_density_g/cm³": 5.24}, "charge": "−1", "hydrogen_is": "H on metal", "metals_about_the_vacant_site_in_the_perfect_film": "InGaZn", "atoms_within_4_Å_of_the_defect_or_described_below,_by_their_numbers_in_this_cell,_xyz_in_Å": "the vacant site: 0.05 -0.62 -0.06; H 167: 0.00 0.00 0.00; Ga 29: -1.33 0.77 0.55; Zn 66: 1.64 -0.50 -0.41; O 161: 1.01 -2.18 -1.11; In 8: -1.17 -2.94 -0.58; O 109: -0.57 2.31 1.27; O 108: -2.31 1.30 -0.91; O 91: -2.42 -0.14 1.70; O 101: 2.95 -0.45 1.10; O 112: -1.38 -2.95 1.53; O 163: 0.57 -0.21 3.16; O 106: 2.99 0.78 -1.39; O 117: -0.53 -0.66 -3.54; In 23: -2.18 0.39 -2.80; In 10: 0.82 -2.21 -3.25; Ga 40: 0.06 3.68 0.21; In 14: 0.40 2.05 3.11; Ga 45: -2.41 -1.84 2.53; O 166: 1.66 3.41 -0.60; Ga 46: 2.44 -0.22 3.01", "about_this_form": ["The perfect film here is a lower form of the cell, to which the search for this defect led.", "Its H is bonded as at charge +1, and metals nearby trap the two further electrons. Except in Ga-rich films with no In, such forms nearly always lie over their site's form at +1 in HSE06, even with the Fermi level at the conduction edge.", "The film doesn't go back once this defect is undone, so its changes include a lasting rearrangement."], "nuclei": [{"nucleus": "²H of atom 167", "is": "an H on metal", "neighbours_(and_how_many_O_each_metal_has)": "Ga at 1.63 Å (3 O), Zn at 1.76 Å (3 O); nearest O at 2.65 and 2.70 Å", "C_Q_MHz": {"r²SCAN": 0.094, "LAK": 0.098, "HSE06": 0.098}, "η": {"r²SCAN": 0.03, "LAK": 0.03, "HSE06": 0.03}}, {"nucleus": "¹⁷O of atom 161", "is": "the most changed O within 4 Å", "neighbours_(and_how_many_O_each_metal_has)": "Zn at 1.92 Å (3 O), In at 2.14 Å (5 O), Zn at 2.25 Å (4 O), In at 2.37 Å (3 O)", "from_the_defect_Å": 2.11, "in_the_perfect_film": "Zn at 1.99 Å (4 O), In at 2.07 Å (5 O), Zn at 2.21 Å (5 O), In at 2.24 Å (6 O)", "moved_from_there_Å": 1.75, "in_the_perfect_film_in_r²SCAN": {"C_Q_MHz": -3.37, "η": 0.78}, "C_Q_MHz": {"r²SCAN": -3.0, "LAK": -2.85, "HSE06": -3.13}, "η": {"r²SCAN": 0.83, "LAK": 0.85, "HSE06": 0.89}}, {"nucleus": "⁷¹Ga of atom 29", "is": "the nearest metal to an H on metal", "neighbours": "O at 1.83, 1.84 and 1.86 Å; H at 1.63 Å; nearest metal Zn at 3.10 Å", "from_the_defect_Å": 1.63, "in_the_perfect_film": "O at 1.83, 1.85, 1.86 and 1.90 Å; nearest metal Zn at 3.18 Å", "moved_from_there_Å": 0.24, "in_the_perfect_film_in_r²SCAN": {"C_Q_MHz": 10.7, "η": 0.95}, "C_Q_MHz": {"r²SCAN": 8.8, "LAK": 8.8, "HSE06": 9.3}, "η": {"r²SCAN": 0.72, "LAK": 0.72, "HSE06": 0.73}}, {"nucleus": "¹¹⁵In of atom 8", "is": "a metal with a share of the trapped electrons", "neighbours": "O at 2.11, 2.20 and 2.37 Å; nearest metal Zn at 2.81 Å", "from_the_defect_Å": 2.67, "in_the_perfect_film": "O at 2.05, 2.07, 2.20, 2.21 and 2.24 Å; nearest metal Zn at 3.01 Å", "moved_from_there_Å": 2.64, "s_electrons_gained_in_r²SCAN": 0.24, "in_the_perfect_film_in_r²SCAN": {"C_Q_MHz": -252, "η": 0.62}, "C_Q_MHz": {"r²SCAN": -336, "LAK": -337, "HSE06": -358}, "η": {"r²SCAN": 0.68, "LAK": 0.65, "HSE06": 0.65}}], "other_atoms_within_4_Å": {"columns": "the atom (and its neighbours), its distance from the defect in Å, C_Q in MHz in the perfect film in r²SCAN, the same here in r²SCAN, LAK and HSE06, and η here in r²SCAN", "rows": ["Zn 66 (3 O and 1 H, was 5 O) 1.63 -16.5 -23.2 -23.5 -24.2 0.11", "O 109 (InGa2) 2.70 6.44 5.90 5.45 6.13 0.36", "O 108 (In2Ga) 2.80 5.46 5.39 4.95 5.62 0.34", "O 91 (Ga2Zn) 2.96 5.45 5.73 5.33 5.93 0.60", "O 101 (InGa2Zn) 3.12 -3.28 2.39 2.30 2.45 0.61", "O 112 (In2Ga) 3.17 5.33 4.72 4.32 4.96 0.81", "O 163 (InGa2) 3.22 4.90 -3.64 -3.43 -3.76 0.73", "O 106 (In2GaZn) 3.39 -2.38 2.31 2.27 2.33 0.53", "O 117 (In2Zn) 3.53 5.94 4.66 4.20 4.93 0.88", "In 23 (5 O) 3.57 -213 -156 -154 -164 0.94", "In 10 (5 O, was 4 O) 3.65 337 358 350 383 0.42", "Ga 40 (4 O) 3.68 14.9 13.6 13.6 14.0 0.58", "In 14 (5 O, was 4 O) 3.75 121 -159 -157 -167 0.36", "Ga 45 (4 O) 3.77 12.0 -14.9 -14.8 -15.5 0.82", "O 166 (In2Ga) 3.84 4.92 5.01 4.68 5.23 0.67", "Ga 46 (5 O) 3.88 13.4 -9.0 -9.1 -9.3 0.50"]}, "run_times": ["r²SCAN ground state, with core levels and field gradients, in VASP, 2 runs (168 atoms): 726 to 941 s each on 16 vCPUs (AMD EPYC, Intel Xeon).", "LAK ground state, with core levels and field gradients, in VASP (168 atoms): 785 s on 16 vCPUs (Intel Xeon).", "HSE06 ground state, with core levels and field gradients, in VASP (168 atoms): 3,876 s on 16 vCPUs (AMD EPYC)."]}